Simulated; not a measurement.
{"film": "amorphous Hf₂Si₂O₅N₂", "guest": "Cu", "charge": "0", "method": "Plane-wave PAW DFT in our DFT code, at Γ, in fixed periodic cells with one added atom of the guest. Many starts were proposed by a learned potential, and r²SCAN found every structure here, with a cutoff of 330 eV, coarse grids and a held total spin. Energies are single points at those structures, with a free spin and the program's search for lower electronic states, in r²SCAN, r²SCAN+rVV10 and PBEsol at 570 eV, and in HSE06 and DD-PBE0 at 510 eV. (The cutoffs are smooth, and the program's warnings quote their upper ends, 10% higher.) Another method may prefer another site, spin or path than r²SCAN's. DD-PBE0 is PBE0 with 1/ε∞ of exact exchange, here 0.27. A full shell with a wide gap was tested for a magnetic state only in r²SCAN. There is no spin–orbit coupling, and no thermal or zero-point term. A cell's highest filled and lowest empty Kohn–Sham levels are given where they lie at the guest, shifted for its images, which can put them outside the gap.", "cells": "The film is modelled by 6 periodic cells, with no surface, which were chosen from 12 for a low energy, a wide gap and few dangling bonds. First the learned potential PET-MAD-S 1.6 quenched them from the melt at a median rate of about 70 K/ps, with springs to keep hot anions from pairing. r²SCAN, in an earlier build of our DFT code, then aged each by keeping whichever of over 100 local disturbances lowered it, and r²SCAN+rVV10 relaxed it to zero stress. This record uses 2 of them.", "check_against_measurements": "This film and charge haven't been checked. In the method's main check, which it missed, singly charged ions' barriers in SiO₂ and As₂Se₃ were about a quarter too low. Six looser comparisons were from 56% too low to 31% too high, and four disputed or doubtful measurements were missed by factors of 2 to 9.", "known_errors": "Cells' barriers scatter by a median 21% of their mean. A missed chain leaves a barrier too high, and a missed site too low. Searched twice as hard from another seed, 11 barriers under 2.8 eV moved by a mean of 7% (37% at worst). Higher ones are usually too high: 11 moved by a mean of 12% (39% at worst), mostly downwards. The RPA, at r²SCAN's structures, differed from 113 full shells' barriers by a mean of 4%, and VASP's r²SCAN from 14 barriers by 1%. In cells four times as large, 9 barriers at charge +1 moved by a mean of 1.4%, and 3 other saddles weren't found again. Real films have rarer and deeper traps, and other defects, than a few small cells do.", "film_alone": {"atoms_in_a_cell": {"Hf": 20, "N": 20, "O": 50, "Si": 20}, "density_g_per_cm3": 6.31, "r²SCAN_permittivity_at_Γ_as_a_median_of_three_cells": {"static": 11.9, "optical": 3.76}, "gap_at_Γ_eV": {"r²SCAN": 3.48, "r²SCAN+rVV10": 3.44, "PBEsol": 3.03, "HSE06": 4.38, "DD-PBE0": 5.3}}, "definitions": "A cell's barrier is the highest top on the lowest chain of hops found that takes the guest from its lowest site to a site at least 10 Å away, and counts from the lowest site. The search, in r²SCAN, pulled the guest from the low sites in many directions, ran elastic bands between some of them, converged the saddles that mattered, and relaxed to both sides of each. The other methods were run only at the first site and r²SCAN's one or two highest tops, so they can miss their own highest. It's that atom's own barrier, with no field and no other defect. The charge is the whole cell's, and the barrier has no correction for its images. The film's strain energy is that of its atoms as they stand, with the guest taken away, over the untouched film. Its lasting change compares the last site with the first, each emptied and relaxed. Two of the film's atoms count as bonded up to 0.33 Å over their covalent radii's sum, unless both are Si, Ge, B or P and they share two or more N, O or C neighbours. A bond is listed as broken or made only if their distance also changes by over 0.5 Å, and a metal's contacts with metals, Si or Ge aren't listed.", "this_charge's_mean_energy_over_the_stablest_at_mid-gap_eV": {"r²SCAN": 0.95, "HSE06": 1.12}, "mean_barrier_eV": {"r²SCAN": 1.63, "r²SCAN+rVV10": 1.64, "PBEsol": 1.67, "HSE06": 1.5, "DD-PBE0": 1.5}, "methods_spread_percent_of_r²SCAN's": 10, "methods_agree_on_the_cells'_order": false, "rates": {"about": "log₁₀ of the rate a second of such a move, from each method's mean barrier, with an assumed prefactor of 10¹³ a second, no field, and the film and the charge unchanged. An error of 0.2 eV is 1.5 powers of ten at 400 °C.", "100 °C": {"r²SCAN": -9.0, "r²SCAN+rVV10": -9.1, "PBEsol": -9.6, "HSE06": -7.3, "DD-PBE0": -7.3, "r²SCAN's_slowest_and_fastest_cells": [-9.3, -8.9]}, "400 °C": {"r²SCAN": 0.8, "r²SCAN+rVV10": 0.7, "PBEsol": 0.5, "HSE06": 1.8, "DD-PBE0": 1.8, "r²SCAN's_slowest_and_fastest_cells": [0.7, 0.9]}}, "by_cell": {"cell 1": {"search": "214 pulls and 19 bands met 52 sites and 10 converged saddles, in 5,680 force calls, of which the last 4,045 gained little or nothing.", "barrier_eV": {"r²SCAN": 1.62, "r²SCAN+rVV10": 1.61, "PBEsol": 1.54, "HSE06": 1.61, "DD-PBE0": 1.62}, "r²SCAN": {"lowest_site": {"film's_bonds_changed": "none", "neighbours_Å": "O 1.95, N 2.15, O 2.54, Hf 2.73", "guest's_Bader_charge_e": 0.28, "cell's_moment_μB": 1.0, "guest's_Hirshfeld_moment_μB": 0.3, "highest_filled_level": {"over_the_film's_valence_edge_eV": 2.27, "share_on_the_guest": 0.39}, "lowest_empty_level": {"over_the_film's_valence_edge_eV": 3.26, "share_on_the_guest": 0.3}, "film's_strain_energy_eV": 0.75, "atoms_within_3.6_Å_of_the_guest_xyz": "O -0.18 1.89 -0.41; N -1.51 -1.52 -0.19; O 0.09 -1.69 1.89; Si -1.28 -1.44 -1.89; Hf 2.08 -1.04 -1.43; N -1.22 0.13 -2.56; Hf 0.01 -2.84 0.25; Si -2.82 -0.77 0.57; O 2.86 0.59 -0.61; O -2.91 0.66 -0.21; O 0.18 -2.38 -1.92; O 1.99 -2.35 0.09; Si -0.69 3.08 0.57; O -2.50 -0.42 2.20; Hf -1.71 2.24 -2.00; O 0.16 0.74 3.39; O 1.37 -0.18 -3.19; N 2.64 0.26 2.41; Hf 2.28 -1.78 2.13"}, "highest_top": {"distance_from_the_lowest_site_Å": 2.1, "film's_bonds_changed_since_then": {"broken": {"Hf–N": 1}}, "neighbours_Å": "O 2.15, O 2.19, O 2.28, O 2.40, Si 2.44", "guest's_Bader_charge_e": 0.44, "cell's_moment_μB": 1.0, "guest's_Hirshfeld_moment_μB": 0.18, "film's_strain_energy_eV": 0.96, "atoms_within_3.6_Å_of_the_guest_xyz": "O -1.37 -1.51 0.67; O 0.95 0.98 -1.71; O 1.29 -0.18 1.87; O 0.38 2.22 0.82; Si 0.46 2.25 -0.81; O -1.92 -0.45 -1.80; Si -1.69 -1.83 -0.99; O 1.24 -2.58 0.43; Hf 0.38 -1.90 2.30; Si -2.55 -0.50 1.64; O -1.24 -0.51 2.78; N -0.35 -2.56 -1.70; N -0.98 2.67 -1.56; Hf -2.71 1.36 -1.24; Si 2.85 0.29 1.96; O -3.50 -0.06 0.34"}, "hops": [{"top_eV": 1.62, "neighbours_at_the_top_Å": "O 2.15, O 2.19, O 2.28, O 2.40, Si 2.44", "next_site_eV": 0.59, "neighbours_there_Å": "O 2.21, O 2.32, O 2.34, O 2.35, Hf 2.78", "guest_moves_Å": 5.1, "film's_largest_move_Å": 0.3, "lesser_sites_passed": 2}, {"top_eV": 1.13, "neighbours_at_the_top_Å": "O 2.19, N 2.27, N 2.33, O 2.46, O 2.50, Hf 2.58", "next_site_eV": 0.24, "neighbours_there_Å": "N 1.95, N 2.01, O 2.32", "guest_moves_Å": 3.4, "film's_largest_move_Å": 0.3}, {"top_eV": 1.24, "neighbours_at_the_top_Å": "O 2.01, O 2.22, N 2.54", "next_site_eV": 0.25, "neighbours_there_Å": "O 2.00, N 2.00, N 2.15, Hf 2.57", "guest_moves_Å": 3.9, "film's_largest_move_Å": 0.5, "lesser_sites_passed": 2}], "film's_bonds_changed_at_the_end": "none", "lasting_change_in_the_film_eV": 0.0}}, "cell 2": {"search": "161 pulls and 13 bands met 64 sites and 15 converged saddles, in 5,565 force calls, of which the last 3,831 gained little or nothing.", "barrier_eV": {"r²SCAN": 1.65, "r²SCAN+rVV10": 1.67, "PBEsol": 1.79, "HSE06": 1.38, "DD-PBE0": 1.39}, "r²SCAN": {"lowest_site": {"film's_bonds_changed": {"broken": {"Hf–O": 1, "Si–O": 1}, "made": {"Hf–O": 2, "Hf–N": 1, "Si–O": 1}}, "neighbours_Å": "N 1.89, O 1.97, O 2.24", "guest's_Bader_charge_e": 0.62, "cell's_moment_μB": 1.0, "film's_strain_energy_eV": 1.61, "atoms_within_3.6_Å_of_the_guest_xyz": "N -1.24 -1.41 -0.02; O 1.38 1.38 0.23; O -0.91 2.03 -0.32; O 2.60 -0.87 0.28; Si -2.75 -0.61 -0.01; Si 2.73 0.67 -0.29; O -2.62 0.04 1.49; O 0.82 -1.16 -2.70; Hf 0.16 2.79 1.31; Hf -1.22 -1.65 2.37; O 0.69 -1.21 2.81; O -2.92 0.70 -1.28; Hf 1.83 -2.34 1.48; O 1.46 -3.00 -0.55; Si -2.12 2.29 -1.29; Hf -0.57 -3.28 -0.58; O -0.46 1.83 2.93; N 2.86 0.38 -2.01; Si 1.59 0.20 -3.15"}, "highest_top": {"distance_from_the_lowest_site_Å": 3.8, "film's_bonds_changed_since_then": "none", "neighbours_Å": "O 2.03, O 2.17", "guest's_Bader_charge_e": 0.72, "cell's_moment_μB": 1.0, "guest's_Hirshfeld_moment_μB": 0.01, "film's_strain_energy_eV": 1.51, "atoms_within_3.6_Å_of_the_guest_xyz": "O -1.22 -0.89 1.35; O 0.08 -1.66 -1.39; O 1.09 -1.29 2.02; O -2.33 -0.78 -1.03; Si -2.62 -0.86 0.61; N -0.71 1.60 -2.33; Si -1.44 -1.74 -2.03; Hf -0.31 -0.38 3.22; Si 1.13 -2.91 -1.19; N 2.39 -2.68 -0.07"}, "hops": [{"top_eV": 1.48, "neighbours_at_the_top_Å": "O 1.93, O 1.99, O 2.04", "next_site_eV": 1.26, "neighbours_there_Å": "O 1.93, O 1.97, O 2.09", "guest_moves_Å": 2.9, "film's_largest_move_Å": 0.5}, {"top_eV": 1.65, "neighbours_at_the_top_Å": "O 2.03, O 2.17", "next_site_eV": 0.97, "neighbours_there_Å": "N 1.88, O 1.98", "guest_moves_Å": 2.1, "film's_largest_move_Å": 0.1, "lesser_sites_passed": 1}, {"top_eV": 1.47, "neighbours_at_the_top_Å": "N 1.97, O 2.35", "next_site_eV": 0.58, "neighbours_there_Å": "N 1.89, O 1.95, O 2.18", "guest_moves_Å": 3.7, "film's_largest_move_Å": 0.4}, {"top_eV": 0.85, "neighbours_at_the_top_Å": "N 1.95, O 1.98, O 2.10, N 2.40, Hf 2.53", "next_site_eV": 0.57, "neighbours_there_Å": "N 1.83, O 1.85, O 2.47, O 2.52", "guest_moves_Å": 2.0, "film's_largest_move_Å": 0.2}, {"top_eV": 1.15, "neighbours_at_the_top_Å": "O 1.91, O 1.92, O 2.31, O 2.49, N 2.63, Hf 2.68", "next_site_eV": 1.12, "neighbours_there_Å": "O 1.91, O 1.96, O 2.09, O 2.24", "guest_moves_Å": 1.8, "film's_largest_move_Å": 0.4}], "film's_bonds_changed_at_the_end": "none", "lasting_change_in_the_film_eV": 0.0}}}, "doubts": ["Some of these results are doubtful; see the notes after them."], "notes_on_the_results": {"doubts": ["At the lowest site in cell 2, in r²SCAN, r²SCAN+rVV10, PBEsol and HSE06, an electron lies in the film, away from the guest.", "At the lowest site in cell 2, in DD-PBE0, much of the spin lies in the film, away from the guest.", "At the highest top in cell 2, in r²SCAN, r²SCAN+rVV10, PBEsol and HSE06, an electron lies in the film, away from the guest.", "At the highest top in cell 2, in DD-PBE0, much of the spin lies in the film, away from the guest."]}, "run_times": ["further relaxations at one charge, in r²SCAN at the searches' cutoff, in our DFT code, 2 runs (111 atoms): 119 to 148 s each on one H200.", "a stretch of the search for hops, in r²SCAN at the searches' cutoff, in our DFT code, 2 runs (111 atoms): 1,207 to 1,314 s each on one H200.", "bands that could complete a lower chain, in r²SCAN at the searches' cutoff, in our DFT code, 2 runs (111 atoms): 64 to 115 s each on one H100.", "single points in r²SCAN, with the search for lower states, in our DFT code, 5 runs (110 to 111 atoms): 189 to 1,370 s each on 8 vCPUs (AMD EPYC, Intel Xeon).", "single points in r²SCAN, then r²SCAN+rVV10, then PBEsol, with the search for lower states, in our DFT code, 5 runs (111 atoms): 304 to 584 s each on 8 vCPUs (AMD EPYC, Intel Xeon).", "single points in HSE06, then DD-PBE0, with the search for lower states, in our DFT code, 5 runs (111 atoms): 34 to 41 s each on one H200.", "relaxations of the film with the guest taken out, in r²SCAN at the searches' cutoff, in our DFT code, 2 runs (110 atoms): 239 to 335 s each on 4 vCPUs (AMD EPYC)."]}